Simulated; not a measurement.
{"formula": "Nd2O2S", "space_group": "P-3m1", "property": "Seebeck coefficient against doping and temperature", "of": {"carriers": "electrons"}, "method": {"name": "Boltzmann equation at a constant relaxation time, on r²SCAN's bands with spin–orbit coupling", "program": "VASP 6.6.1 and BoltzTraP2 26.3.1", "known_error": "In our only tests with gaps over 1 eV in r²SCAN, on three oxides and TiCoSb, whose gaps reach 2.2 eV, it fell short of all 14 measured coefficients, typically by a third."}, "notes": ["The bands are VASP's, with its own PAW files, since our DFT code can't give spin–orbit coupling with the PAW files that we made to hold 4f in the core. So their gap without the coupling can differ from the ground state's.", "BoltzTraP2 interpolated the bands from 128 k-points that symmetry leaves distinct, and misses further points near the edges by about 1 meV.", "Each mass is that of one parabolic band with as many electrons and the same conductivity or Seebeck coefficient.", "The values without an axis are for grains of all orientations side by side.", "While one sign of carrier conducts, the coefficient depends on how the relaxation time changes with energy, and not on its length. The second set of values has scattering in proportion to the density of states, which in doped crystals missed measurements by more, nearly always falling short, and sometimes had the wrong sign.", "The highest power factor is sought among the dopings of 10¹⁷ to 10²¹ per cm³ that give the coefficient the carriers' own sign, and leave the Fermi level within 0.5 eV of the gap.", "Doping only moves the Fermi level in the static crystal's bands, which is crude at 10²¹ per cm³. Phonon drag and polarons are left out, and whether the crystal can be so doped or so heated isn't calculated.", "The remaining notes are on the crystal's structure and ground state.", "Nd is calculated as trivalent, with its 4f electrons held in the core, so their moment and levels are left out. Its PAW file is pslibrary's, regenerated with an added f projector that was set by agreement with VASP.", "The gap in r²SCAN is usually too narrow, but the 4f levels that are left out, above all Pr's and Tb's, can really lie inside a wide gap, and make the real one narrower still."], "values": {"net_doping_per_cm3": [1e+18, 1e+19, 1e+20, 1e+21], "seebeck_coefficient_microvolt_per_K": {"300 K": [-498, -302, -127, -33], "600 K": [-590, -392, -203, -67], "900 K": [-646, -448, -255, -100]}, "seebeck_coefficient_with_scattering_by_density_of_states_microvolt_per_K": {"300 K": [-446, -253, -89, -7], "600 K": [-536, -339, -153, -18], "900 K": [-586, -388, -196, -35]}, "seebeck_coefficient_by_axis_microvolt_per_K": {"a": {"300 K": [-497, -302, -126, -30], "600 K": [-588, -390, -201, -61], "900 K": [-642, -444, -250, -91]}, "c": {"300 K": [-500, -304, -130, -38], "600 K": [-595, -398, -209, -79], "900 K": [-657, -459, -267, -118]}}, "conductivity_over_relaxation_time_1e18_per_ohm_m_s": {"300 K": [0.042, 0.42, 4.1, 32], "600 K": [0.04, 0.39, 3.8, 31], "900 K": [0.036, 0.36, 3.6, 29]}, "conductivity_over_relaxation_time_by_axis_1e18_per_ohm_m_s": {"a": {"300 K": [0.047, 0.46, 4.5, 34], "600 K": [0.043, 0.43, 4.2, 32], "900 K": [0.039, 0.39, 3.8, 30]}, "c": {"300 K": [0.033, 0.33, 3.3, 29], "600 K": [0.032, 0.32, 3.1, 28], "900 K": [0.031, 0.31, 3.0, 27]}}, "fermi_level_above_the_conduction_band_bottom_eV": {"300 K": [-0.08, -0.02, 0.06, 0.31], "600 K": [-0.23, -0.1, 0.03, 0.29], "900 K": [-0.39, -0.21, -0.02, 0.27]}, "conductivity_mass_in_electron_masses": {"300 K": [0.67, 0.67, 0.69, 0.87], "600 K": [0.71, 0.72, 0.73, 0.91], "900 K": [0.77, 0.78, 0.79, 0.97]}, "seebeck_mass_in_electron_masses": {"300 K": [1.0, 1.0, 1.0, 1.1], "600 K": [1.1, 1.1, 1.1, 1.1], "900 K": [1.1, 1.1, 1.1, 1.2]}, "highest_power_factor_over_relaxation_time_1e10_W_per_m_K2_s": {"300 K": 6.6, "600 K": 18, "900 K": 31}, "doping_at_that_power_factor_per_cm3": {"300 K": 9e+19, "600 K": 2e+20, "900 K": 5e+20}, "seebeck_coefficient_at_that_power_factor_microvolt_per_K": {"300 K": -137, "600 K": -140, "900 K": -142}, "gap_of_these_bands_eV": 3.16}, "structure": {"cell": {"a": 3.971, "c": 6.836}, "sites": [["Nd", "2d", "1/3", "2/3", 0.2808], ["O", "2d", "1/3", "2/3", 0.629], ["S", "1a", 0, 0, 0]], "relaxed_in": "r²SCAN", "starting_structure": "a measured one from the Crystallography Open Database"}, "ground_state": {"method": "r²SCAN", "program": "our DFT code", "energy_above_hull_meV_per_atom": 0, "magnetic_order_without_4f_moments": "none"}, "notes_on_the_results": {"notes": ["The bands have a gap of 3.16 eV, against a gap of 3.22 eV without spin–orbit coupling. The 4f electrons of Nd are held in the core. That leaves out their moments, which would scatter the carriers, and their levels, which may lie in the gap and trap them.", "Within 0.3 eV of their bottom, the conduction bands have minima at K (2 valleys). Valleys with a barrier of under 15 meV between them count as one."]}, "run_times": {"this_property": ["VASP, r²SCAN single point, 2 runs (5 atoms): 28 s (75 k-points, light settings) and 53 s (243 k-points) on 4 vCPUs.", "VASP, r²SCAN single point with band energies (5 atoms, 144 k-points, bands at 89 k-points): 63 s on 4 vCPUs (Intel Xeon).", "VASP, r²SCAN+SOC single point with band energies, 3 runs (5 atoms, 144 k-points): from 2.0 min (bands at 18 k-points) to 3.9 min (bands at 54 k-points) on 16 vCPUs, summing to 9.4 min.", "BoltzTraP2, band interpolation and Boltzmann transport (5 atoms, 4 bands, 128 irreducible k-points): 5 s on 4 vCPUs (Intel Xeon).", "BoltzTraP2, band interpolation and search for valleys (5 atoms, 4 bands, 128 irreducible k-points): 3 s on 4 vCPUs (Intel Xeon).", "Together these used 2.7 vCPU-hours."]}}